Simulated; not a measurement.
{"pair": "La–Lu", "atomic_numbers": [57, 71], "series": ["Short-range repulsion between La and another atom", "Short-range repulsion between Lu and another atom"], "about": "The energy of two neutral atoms as they're pushed together, over that of the separate atoms in the same method. It sets how an ion scatters and slows in plasma etching, sputtering and implantation. Each value is that of the lowest electronic state found with the nuclei at rest. A real collision can be too fast to stay in that state, and can eject electrons, and in a solid the neighbours change the last few eV.", "method": "All-electron calculations in PySCF, spin-unrestricted, with scalar relativity (spin-free X2C), Gaussian nuclei, density fitting and no spin–orbit coupling. The basis is Dyall's uncontracted all-electron triple-zeta one, to which we added even-tempered diffuse functions, and d and f functions in its gaps. It has no counterpoise correction. Of the functionals, r²SCAN is the main one, and only ωB97M-V has a term for dispersion.", "search": "At each distance r²SCAN searched the spins and the numbers of filled σ, π, δ and φ orbitals, in the like double-zeta basis, with real orbitals and the symmetry C2v. It moved one electron at a time, tried the neighbouring distances' configurations and orbitals, and tried opposite spins on the two atoms. The other methods ranked up to twelve of its configurations within 2 eV of its lowest, in that basis. Its own lowest few and each of theirs were then run in the triple-zeta basis, where each method gives its lowest. They all start from r²SCAN's orbitals, so they can miss a state that it puts higher or lacks, as where Hartree–Fock would part the two spins further, or slide into another of the same symmetry. No solution's stability was tested, so one may be a saddle point, and too high. For each free atom, up to eight within 2 eV were run in every method. A d-block atom was also run from every high-spin filling of its s and d orbitals, and of their hybrids. Under about 100 eV, Hartree–Fock then made a like search of its own for the pair, and gives the lower of its two results. MP2 and CCSD(T) weren't run on that search's states.", "correlated_methods": "CCSD(T) is unrestricted MP2 in the triple-zeta basis, plus the difference between CCSD(T) and MP2 in the double-zeta one, without its highest empty orbitals. For the pair it's the lowest over the configurations that are lowest in r²SCAN, ωB97M-V or MP2. A run with an amplitude over 0.6 has broken down, and isn't counted, for the pair or for an atom. CCSD(T) also needs the same Hartree–Fock determinant in both bases. So under 100 eV it isn't given where a jump in the difference between their MP2 correlation energies suggests otherwise, as at about 0.2% of points. MP2 and CCSD(T) correlate the outer 36 of the 128 electrons, and are given only at distances where a gap still lies between those and the rest. In MP2 tests of four heavy pairs that freeze shallow shells, that raised the repulsion by up to 4% at 20 to 110 eV, and by up to 16% at a few eV.", "formulas": "ZBL, Kr–C and Molière aren't calculations of this pair. They're the general screened Coulomb formulas that simulators of sputtering and implantation use, with the last two on Firsov's screening length, as in SDTrimSP's manual (Mutzke et al., report IPP 2019-02).", "numerical_checks": "A sample of 89 pairs was searched again, about twice as widely. Atoms with open d shells are the hardest to search, and there is one such atom in 39 of those pairs, and two in 14. Of the sample's 1845 distances, the second search was over 0.05 eV lower at 5 (at worst by 0.08 eV, for Mg–La at 2.2 Å, or 4% of its energy of 2.11 eV), and the first at 4 (at worst by 0.12 eV, for Br–Zr at 2 Å, or 7.1% of its energy of -1.67 eV). At 24 test geometries of 12 pairs, a much finer grid, exact integrals on the same density, and dropping fewer nearly dependent functions each moved r²SCAN's repulsion by at most 0.004 eV, and at most 0.7%.", "lab_check": "This sort of pair hasn't been checked against measurements, which we have only for pairs of noble gases. Pairs of noble gases missed our check against 26 curves of 14 pairs, which were fitted to the scattering of fast beams between 1954 and 1974, and mostly come from one review (Leonas, Sov. Phys. Usp. 15, 266 (1973)). At the middles of those curves, from 0.4 to 78 eV, r²SCAN's closest approach is off by a mean 5.4% (the mark was 5%, the signed mean is +3.7% and the worst 13%), CCSD(T)'s by 5.4% and the ZBL formula's by 9.7%. In its changes between pairs, of a mean 0.61 Å, r²SCAN is off by 21% (the mark was a third), with the right sign in 219 of the 222 over 0.1 Å.", "doubts": ["CCSD(T) puts the free La atom's configuration that is lowest in r²SCAN 0.4 eV over another. So the two methods' curves end in unlike atoms, and r²SCAN's last few eV are less sure, as are the formulas' errors against them.", "Some of these results are doubtful; see the notes after them."], "free_atoms_in_r²SCAN": {"La": {"spin": 3, "highest_filled_level_eV": -2.94, "spin_in_other_methods": {"LDA": 1, "PBE0": 1, "ωB97M-V": 1, "MP2": 1, "CCSD(T)": 1}}, "Lu": {"spin": 1, "highest_filled_level_eV": -2.62}}, "energies_eV": [{"distance_Å": 0.4, "r²SCAN": 8491.6, "LDA": 8472.6, "PBE0": 8487.0, "ωB97M-V": 8492.2, "Hartree–Fock": 8496.8, "ZBL": 9634.5, "Kr–C": 8368.4, "Molière": 10164.0}, {"distance_Å": 0.45, "r²SCAN": 5838.8, "LDA": 5824.1, "PBE0": 5836.5, "ωB97M-V": 5840.7, "Hartree–Fock": 5846.4, "ZBL": 6780.7, "Kr–C": 5813.4, "Molière": 7334.2}, {"distance_Å": 0.5, "r²SCAN": 4150.3, "LDA": 4139.0, "PBE0": 4149.3, "ωB97M-V": 4153.1, "Hartree–Fock": 4158.3, "ZBL": 4882.2, "Kr–C": 4130.6, "Molière": 5371.7}, {"distance_Å": 0.6, "r²SCAN": 2247.9, "LDA": 2239.2, "PBE0": 2248.5, "ωB97M-V": 2251.6, "Hartree–Fock": 2260.1, "MP2": 2257.6, "CCSD(T)": 2259.1, "ZBL": 2668.2, "Kr–C": 2199.4, "Molière": 2974.7}, {"distance_Å": 0.7, "r²SCAN": 1272.3, "LDA": 1264.8, "PBE0": 1273.8, "ωB97M-V": 1276.2, "Hartree–Fock": 1287.6, "MP2": 1278.6, "CCSD(T)": 1282.6, "ZBL": 1537.4, "Kr–C": 1234.9, "Molière": 1697.3}, {"distance_Å": 0.8, "r²SCAN": 750.3, "LDA": 743.9, "PBE0": 752.2, "ωB97M-V": 753.7, "Hartree–Fock": 766.1, "MP2": 751.7, "CCSD(T)": 758.2, "ZBL": 921.7, "Kr–C": 719.8, "Molière": 989.2}, {"distance_Å": 0.9, "r²SCAN": 460.9, "LDA": 455.3, "PBE0": 462.9, "ωB97M-V": 464.1, "Hartree–Fock": 476.7, "MP2": 461.6, "CCSD(T)": 467.7, "ZBL": 570.4, "Kr–C": 431.0, "Molière": 585.7}, {"distance_Å": 1.0, "r²SCAN": 291.2, "LDA": 286.3, "PBE0": 293.2, "ωB97M-V": 294.2, "Hartree–Fock": 306.4, "MP2": 291.8, "CCSD(T)": 297.3, "ZBL": 362.6, "Kr–C": 263.1, "Molière": 351.2}, {"distance_Å": 1.1, "r²SCAN": 186.6, "LDA": 182.4, "PBE0": 188.4, "ωB97M-V": 189.3, "Hartree–Fock": 200.3, "MP2": 186.8, "CCSD(T)": 191.8, "ZBL": 236.1, "Kr–C": 163.0, "Molière": 212.7}, {"distance_Å": 1.2, "r²SCAN": 121.7, "LDA": 118.1, "PBE0": 123.4, "ωB97M-V": 124.1, "Hartree–Fock": 133.8, "MP2": 121.7, "CCSD(T)": 126.2, "ZBL": 157.0, "Kr–C": 102.1, "Molière": 129.9}, {"distance_Å": 1.3, "r²SCAN": 79.81, "LDA": 76.99, "PBE0": 81.37, "ωB97M-V": 82.25, "Hartree–Fock": 90.2, "MP2": 79.74, "CCSD(T)": 83.96, "ZBL": 106.4, "Kr–C": 64.48, "Molière": 79.87}, {"distance_Å": 1.4, "r²SCAN": 52.26, "LDA": 49.73, "PBE0": 53.6, "ωB97M-V": 54.32, "Hartree–Fock": 61.56, "MP2": 52.32, "CCSD(T)": 55.82, "ZBL": 73.41, "Kr–C": 41.03, "Molière": 49.41}, {"distance_Å": 1.5, "r²SCAN": 34.22, "LDA": 32.02, "PBE0": 35.4, "ωB97M-V": 36.1, "Hartree–Fock": 42.43, "MP2": 34.19, "CCSD(T)": 37.26, "ZBL": 51.45, "Kr–C": 26.25, "Molière": 30.72}, {"distance_Å": 1.6, "r²SCAN": 22.34, "LDA": 20.42, "PBE0": 23.36, "ωB97M-V": 24.06, "Hartree–Fock": 29.53, "MP2": 22.37, "CCSD(T)": 24.95, "ZBL": 36.56, "Kr–C": 16.88, "Molière": 19.19}, {"distance_Å": 1.8, "r²SCAN": 9.14, "LDA": 7.631, "PBE0": 9.858, "ωB97M-V": 10.41, "Hartree–Fock": 14.47, "MP2": 9.118, "CCSD(T)": 10.97, "ZBL": 19.14, "Kr–C": 7.063, "Molière": 7.569}, {"distance_Å": 2.0, "r²SCAN": 3.071, "LDA": 1.445, "PBE0": 3.26, "ωB97M-V": 3.553, "Hartree–Fock": 6.916, "MP2": 2.613, "CCSD(T)": 3.847, "ZBL": 10.41, "Kr–C": 2.994, "Molière": 3.023}, {"distance_Å": 2.2, "r²SCAN": 0.183, "LDA": -1.131, "PBE0": 0.266, "ωB97M-V": 0.517, "Hartree–Fock": 3.235, "MP2": -0.163, "CCSD(T)": 0.631, "ZBL": 5.826, "Kr–C": 1.282, "Molière": 1.22}, {"distance_Å": 2.4, "r²SCAN": -1.064, "LDA": -2.063, "PBE0": -0.953, "ωB97M-V": -0.708, "Hartree–Fock": 1.254, "MP2": -1.224, "CCSD(T)": -0.719, "ZBL": 3.33, "Kr–C": 0.554, "Molière": 0.496}, {"distance_Å": 2.6, "r²SCAN": -1.657, "LDA": -2.342, "PBE0": -1.422, "ωB97M-V": -1.099, "Hartree–Fock": 0.078, "MP2": -1.538, "CCSD(T)": -1.22, "ZBL": 1.933, "Kr–C": 0.241, "Molière": 0.203}], "closest_approach": {"about": "The turning point of a head-on collision with that energy in the centre-of-mass frame, by interpolating each method's energies.", "values": [{"energy_eV": 1, "distance_Å": {"r²SCAN": 2.125, "LDA": 2.025, "PBE0": 2.132, "ωB97M-V": 2.153, "Hartree–Fock": 2.429, "MP2": 2.093, "CCSD(T)": 2.166, "ZBL": 2.848, "Kr–C": 2.259, "Molière": 2.244}, "formulas'_errors_in_%_of_r²SCAN's_distance": {"ZBL": 34.1, "Kr–C": 6.3, "Molière": 5.6}, "of_the_methods_but_Hartree–Fock": {"spread_in_%_of_r²SCAN's_distance": 6.6, "against_ZBL": "all stop the atoms closer together"}}, {"energy_eV": 3, "distance_Å": {"r²SCAN": 2.004, "LDA": 1.931, "PBE0": 2.012, "ωB97M-V": 2.026, "Hartree–Fock": 2.218, "MP2": 1.982, "CCSD(T)": 2.039, "ZBL": 2.438, "Kr–C": 2.0, "Molière": 2.002}, "formulas'_errors_in_%_of_r²SCAN's_distance": {"ZBL": 21.7, "Kr–C": -0.2, "Molière": -0.1}, "of_the_methods_but_Hartree–Fock": {"spread_in_%_of_r²SCAN's_distance": 5.4, "against_ZBL": "all stop the atoms closer together"}}, {"energy_eV": 10, "distance_Å": {"r²SCAN": 1.781, "LDA": 1.75, "PBE0": 1.797, "ωB97M-V": 1.809, "Hartree–Fock": 1.901, "MP2": 1.781, "CCSD(T)": 1.82, "ZBL": 2.014, "Kr–C": 1.72, "Molière": 1.74}, "formulas'_errors_in_%_of_r²SCAN's_distance": {"ZBL": 13.1, "Kr–C": -3.4, "Molière": -2.3}, "of_the_methods_but_Hartree–Fock": {"spread_in_%_of_r²SCAN's_distance": 4.0, "against_ZBL": "all stop the atoms closer together"}}, {"energy_eV": 30, "distance_Å": {"r²SCAN": 1.531, "LDA": 1.515, "PBE0": 1.54, "ωB97M-V": 1.546, "Hartree–Fock": 1.596, "MP2": 1.531, "CCSD(T)": 1.554, "ZBL": 1.66, "Kr–C": 1.47, "Molière": 1.505}, "formulas'_errors_in_%_of_r²SCAN's_distance": {"ZBL": 8.4, "Kr–C": -4.0, "Molière": -1.7}, "of_the_methods_but_Hartree–Fock": {"spread_in_%_of_r²SCAN's_distance": 2.6, "against_ZBL": "all stop the atoms closer together"}}, {"energy_eV": 100, "distance_Å": {"r²SCAN": 1.247, "LDA": 1.239, "PBE0": 1.25, "ωB97M-V": 1.252, "Hartree–Fock": 1.274, "MP2": 1.246, "CCSD(T)": 1.257, "ZBL": 1.316, "Kr–C": 1.204, "Molière": 1.254}, "formulas'_errors_in_%_of_r²SCAN's_distance": {"ZBL": 5.6, "Kr–C": -3.4, "Molière": 0.6}, "of_the_methods_but_Hartree–Fock": {"spread_in_%_of_r²SCAN's_distance": 1.5, "against_ZBL": "all stop the atoms closer together"}}, {"energy_eV": 300, "distance_Å": {"r²SCAN": 0.993, "LDA": 0.99, "PBE0": 0.995, "ωB97M-V": 0.996, "Hartree–Fock": 1.005, "MP2": 0.994, "CCSD(T)": 0.998, "ZBL": 1.044, "Kr–C": 0.973, "Molière": 1.031}, "formulas'_errors_in_%_of_r²SCAN's_distance": {"ZBL": 5.0, "Kr–C": -2.0, "Molière": 3.8}, "of_the_methods_but_Hartree–Fock": {"spread_in_%_of_r²SCAN's_distance": 0.8, "against_ZBL": "all stop the atoms closer together"}}, {"energy_eV": 1000, "distance_Å": {"r²SCAN": 0.745, "LDA": 0.743, "PBE0": 0.745, "ωB97M-V": 0.745, "Hartree–Fock": 0.748, "MP2": 0.745, "CCSD(T)": 0.746, "ZBL": 0.784, "Kr–C": 0.738, "Molière": 0.798}, "formulas'_errors_in_%_of_r²SCAN's_distance": {"ZBL": 5.2, "Kr–C": -0.8, "Molière": 7.2}, "of_the_methods_but_Hartree–Fock": {"spread_in_%_of_r²SCAN's_distance": 0.4, "against_ZBL": "all stop the atoms closer together"}}, {"energy_eV": 3000, "distance_Å": {"r²SCAN": 0.552, "LDA": 0.551, "PBE0": 0.552, "ωB97M-V": 0.552, "Hartree–Fock": 0.552, "ZBL": 0.58, "Kr–C": 0.55, "Molière": 0.599}, "formulas'_errors_in_%_of_r²SCAN's_distance": {"ZBL": 5.1, "Kr–C": -0.4, "Molière": 8.5}, "of_the_methods_but_Hartree–Fock": {"spread_in_%_of_r²SCAN's_distance": 0.1, "against_ZBL": "all stop the atoms closer together"}}]}, "momentum_transfer_cross_section": {"about": "The classical scattering integral of 1 − cos θ over the impact area, at that energy in the centre-of-mass frame, by our own quadrature. A calculated curve counts only where it's positive, so the pair's attraction is left out. The nuclear stopping is the energy that the moving atom loses to one at rest, integrated over the impact area, and so is that area times half its loss in a head-on collision. It's for the elements' mean masses, and leaves out electronic stopping.", "values": [{"energy_eV": 100, "area_Å²": {"r²SCAN": 5.57, "LDA": 5.5, "PBE0": 5.62, "ωB97M-V": 5.64, "Hartree–Fock": 5.86, "MP2": 5.58, "CCSD(T)": 5.69, "ZBL": 6.24, "Kr–C": 5.13, "Molière": 5.49}, "formulas'_errors_in_%_of_r²SCAN's_area": {"ZBL": 12.0, "Kr–C": -7.9, "Molière": -1.4}, "nuclear_stopping": {"La on Lu": {"energy_in_the_laboratory_eV": 179, "eV_Å²": {"r²SCAN": 493.0, "ZBL": 552.0}}, "Lu on La": {"energy_in_the_laboratory_eV": 226, "eV_Å²": {"r²SCAN": 621.0, "ZBL": 695.0}}}}, {"energy_eV": 300, "area_Å²": {"r²SCAN": 3.63, "LDA": 3.6, "PBE0": 3.64, "ωB97M-V": 3.65, "Hartree–Fock": 3.73, "MP2": 3.63, "CCSD(T)": 3.67, "ZBL": 3.98, "Kr–C": 3.43, "Molière": 3.8}, "formulas'_errors_in_%_of_r²SCAN's_area": {"ZBL": 9.9, "Kr–C": -5.4, "Molière": 4.8}, "nuclear_stopping": {"La on Lu": {"energy_in_the_laboratory_eV": 538, "eV_Å²": {"r²SCAN": 963.0, "ZBL": 1060.0}}, "Lu on La": {"energy_in_the_laboratory_eV": 678, "eV_Å²": {"r²SCAN": 1210.0, "ZBL": 1330.0}}}}, {"energy_eV": 1000, "area_Å²": {"r²SCAN": 2.09, "LDA": 2.08, "PBE0": 2.09, "ωB97M-V": 2.1, "Hartree–Fock": 2.11, "MP2": 2.09, "CCSD(T)": 2.1, "ZBL": 2.31, "Kr–C": 2.04, "Molière": 2.35}, "formulas'_errors_in_%_of_r²SCAN's_area": {"ZBL": 10.3, "Kr–C": -2.4, "Molière": 12.5}, "nuclear_stopping": {"La on Lu": {"energy_in_the_laboratory_eV": 1794, "eV_Å²": {"r²SCAN": 1850.0, "ZBL": 2040.0}}, "Lu on La": {"energy_in_the_laboratory_eV": 2260, "eV_Å²": {"r²SCAN": 2330.0, "ZBL": 2570.0}}}}, {"energy_eV": 3000, "area_Å²": {"r²SCAN": 1.18, "LDA": 1.18, "PBE0": 1.18, "ωB97M-V": 1.19, "Hartree–Fock": 1.19, "ZBL": 1.31, "Kr–C": 1.17, "Molière": 1.39}, "formulas'_errors_in_%_of_r²SCAN's_area": {"ZBL": 10.3, "Kr–C": -1.2, "Molière": 17.0}, "nuclear_stopping": {"La on Lu": {"energy_in_the_laboratory_eV": 5382, "eV_Å²": {"r²SCAN": 3150.0, "ZBL": 3470.0}}, "Lu on La": {"energy_in_the_laboratory_eV": 6779, "eV_Å²": {"r²SCAN": 3960.0, "ZBL": 4370.0}}}}]}, "electronic_states": {"about": "In r²SCAN. The screening is the energy as a share of the bare nuclei's repulsion. The spin is the excess of electrons with one spin over those with the other, or 2S. Where S² is well over S(S + 1), the determinant mixes several spin states, and its spin needn't be the true ground state's. Other methods' spins are given where their lowest configuration's differs. A dipole is positive if the second atom's end is. The next configuration's energy is over the lowest's, and is given only where one that was run lies within 1 eV. It has to differ in its numbers of σ, π, δ or φ electrons, or of doubly filled orbitals.", "values": [{"distance_Å": 0.4, "screening": 0.0583, "electrons": "44 σ, 52 π, 24 δ, 8 φ", "spin": 0, "S²": 0.0, "highest_filled_level_eV": -4.8, "dipole_D": -0.3, "starts_tried": 6}, {"distance_Å": 0.45, "screening": 0.0451, "electrons": "44 σ, 52 π, 24 δ, 8 φ", "spin": 0, "S²": 0.0, "highest_filled_level_eV": -2.79, "dipole_D": 5.45, "spin_in_other_methods": {"Hartree–Fock": 2}, "starts_tried": 17}, {"distance_Å": 0.5, "screening": 0.0356, "electrons": "45 σ, 52 π, 24 δ, 7 φ", "spin": 2, "S²": 2.0, "highest_filled_level_eV": -4.41, "dipole_D": 1.2, "starts_tried": 16}, {"distance_Å": 0.6, "screening": 0.0231, "electrons": "46 σ, 52 π, 24 δ, 6 φ", "spin": 0, "S²": 1.0, "highest_filled_level_eV": -4.12, "dipole_D": -3.28, "spin_in_other_methods": {"LDA": 2, "PBE0": 2, "ωB97M-V": 2, "Hartree–Fock": 2, "MP2": 2, "CCSD(T)": 2}, "next_configuration_eV": 0.9, "starts_tried": 22}, {"distance_Å": 0.7, "screening": 0.0153, "electrons": "46 σ, 52 π, 24 δ, 6 φ", "spin": 0, "S²": 1.0, "highest_filled_level_eV": -1.8, "dipole_D": -4.29, "spin_in_other_methods": {"LDA": 2, "PBE0": 2, "ωB97M-V": 2, "Hartree–Fock": 2, "MP2": 2, "CCSD(T)": 2}, "next_configuration_eV": 0.79, "starts_tried": 21}, {"distance_Å": 0.8, "screening": 0.0103, "electrons": "46 σ, 54 π, 24 δ, 4 φ", "spin": 2, "S²": 2.01, "highest_filled_level_eV": -3.69, "dipole_D": -6.43, "spin_in_other_methods": {"Hartree–Fock": 4}, "next_configuration_eV": 0.51, "starts_tried": 21}, {"distance_Å": 0.9, "screening": 0.00712, "electrons": "46 σ, 54 π, 24 δ, 4 φ", "spin": 2, "S²": 2.01, "highest_filled_level_eV": -3.79, "dipole_D": -5.92, "next_configuration_eV": 0.83, "starts_tried": 20}, {"distance_Å": 1.0, "screening": 0.005, "electrons": "46 σ, 54 π, 24 δ, 4 φ", "spin": 2, "S²": 2.01, "highest_filled_level_eV": -3.57, "dipole_D": -4.76, "next_configuration_eV": 0.82, "starts_tried": 18}, {"distance_Å": 1.1, "screening": 0.00352, "electrons": "46 σ, 54 π, 24 δ, 4 φ", "spin": 2, "S²": 2.02, "highest_filled_level_eV": -3.48, "dipole_D": -3.49, "next_configuration_eV": 0.79, "starts_tried": 21}, {"distance_Å": 1.2, "screening": 0.00251, "electrons": "47 σ, 53 π, 24 δ, 4 φ", "spin": 2, "S²": 2.02, "highest_filled_level_eV": -3.49, "dipole_D": -0.98, "spin_in_other_methods": {"Hartree–Fock": 4}, "next_configuration_eV": 0.05, "starts_tried": 24}, {"distance_Å": 1.3, "screening": 0.00178, "electrons": "47 σ, 54 π, 23 δ, 4 φ", "spin": 4, "S²": 6.01, "highest_filled_level_eV": -3.3, "dipole_D": -1.5, "spin_in_other_methods": {"LDA": 0, "MP2": 0}, "next_configuration_eV": 0.22, "starts_tried": 22}, {"distance_Å": 1.4, "screening": 0.00126, "electrons": "48 σ, 54 π, 22 δ, 4 φ", "spin": 4, "S²": 6.01, "highest_filled_level_eV": -3.47, "dipole_D": -1.38, "next_configuration_eV": 0.52, "starts_tried": 25}, {"distance_Å": 1.5, "screening": 0.000881, "electrons": "48 σ, 54 π, 22 δ, 4 φ", "spin": 4, "S²": 6.01, "highest_filled_level_eV": -3.41, "dipole_D": -1.44, "next_configuration_eV": 0.69, "starts_tried": 22}, {"distance_Å": 1.6, "screening": 0.000613, "electrons": "48 σ, 54 π, 22 δ, 4 φ", "spin": 4, "S²": 6.01, "highest_filled_level_eV": -2.99, "dipole_D": -1.35, "next_configuration_eV": 0.66, "starts_tried": 24}, {"distance_Å": 1.8, "screening": 0.000282, "electrons": "48 σ, 54 π, 22 δ, 4 φ", "spin": 4, "S²": 6.02, "highest_filled_level_eV": -2.53, "dipole_D": -1.36, "spin_in_other_methods": {"ωB97M-V": 0, "MP2": 0}, "next_configuration_eV": 0.23, "starts_tried": 21}, {"distance_Å": 2.0, "screening": 0.000105, "electrons": "48 σ, 56 π, 20 δ, 4 φ", "spin": 0, "S²": 0.0, "highest_filled_level_eV": -2.55, "dipole_D": -1.06, "spin_in_other_methods": {"Hartree–Fock": 4}, "next_configuration_eV": 0.12, "starts_tried": 26}, {"distance_Å": 2.2, "screening": 6.91e-06, "electrons": "48 σ, 56 π, 20 δ, 4 φ", "spin": 0, "S²": 0.0, "highest_filled_level_eV": -2.74, "dipole_D": -2.27, "spin_in_other_methods": {"Hartree–Fock": 4}, "next_configuration_eV": 0.09, "starts_tried": 22}, {"distance_Å": 2.4, "screening": -4.38e-05, "electrons": "49 σ, 54 π, 21 δ, 4 φ", "spin": 4, "S²": 6.12, "highest_filled_level_eV": -2.86, "dipole_D": -3.76, "spin_in_other_methods": {"LDA": 0, "PBE0": 0, "ωB97M-V": 0, "MP2": 0, "CCSD(T)": 0}, "next_configuration_eV": 0.07, "starts_tried": 25}, {"distance_Å": 2.6, "screening": -7.39e-05, "electrons": "49 σ, 54 π, 21 δ, 4 φ", "spin": 4, "S²": 6.17, "highest_filled_level_eV": -2.68, "dipole_D": -3.65, "spin_in_other_methods": {"LDA": 2, "ωB97M-V": 0, "MP2": 0, "CCSD(T)": 0}, "next_configuration_eV": 0.17, "starts_tried": 21}]}, "convergence_with_the_basis": [{"distance_Å": 0.6, "r²SCAN_eV": {"double_zeta": 2282.3, "triple_zeta": 2247.9, "quadruple_zeta": 2233.0}, "triple_over_quadruple_in_%": 0.7}, {"distance_Å": 1.0, "r²SCAN_eV": {"double_zeta": 299.3, "triple_zeta": 291.2, "quadruple_zeta": 288.4}, "triple_over_quadruple_in_%": 1.0}, {"distance_Å": 1.5, "r²SCAN_eV": {"double_zeta": 34.53, "triple_zeta": 34.22, "quadruple_zeta": 33.8}, "triple_over_quadruple_in_%": 1.2}, {"distance_Å": 2.0, "r²SCAN_eV": {"double_zeta": 3.106, "triple_zeta": 3.071, "quadruple_zeta": 3.041}, "triple_over_quadruple_in_%": 1.0}], "against_VASP": {"about": "How close VASP's PAW files can come. These are other runs than those above: r²SCAN without spin and with Fermi smearing of 0.3 eV, for the pair and its atoms, so that both codes treat spin and occupations alike. The values are free energies. VASP had its PBE-made files, a cubic box of 11 Å and the stated cutoff. Its error is against PySCF with all electrons, and includes those of its frozen cores, its overlapping spheres, its cutoff and its box, and that of PySCF's basis. The box's reached 3.5% in tests with Cs, at 3 eV. VASP's error is given as a percentage only where the all-electron repulsion is over 3 eV. A null is a run that didn't converge or finish, as VASP's may not where its spheres overlap far.", "values": [{"distance_Å": 1.1, "all_electrons_eV": 187.0, "VASP_eV": {"La_s and Lu_3 at 400 eV": 169.4, "La and Lu at 400 eV": 105.8, "La_GW and Lu at 900 eV": 159.1}, "error_in_%": {"La_s and Lu_3 at 400 eV": -9.4, "La and Lu at 400 eV": -43.4, "La_GW and Lu at 900 eV": -14.9}}, {"distance_Å": 1.2, "all_electrons_eV": 121.9, "VASP_eV": {"La_s and Lu_3 at 400 eV": 123.4, "La and Lu at 400 eV": 72.56, "La_GW and Lu at 900 eV": 107.5}, "error_in_%": {"La_s and Lu_3 at 400 eV": 1.3, "La and Lu at 400 eV": -40.5, "La_GW and Lu at 900 eV": -11.8}}, {"distance_Å": 1.3, "all_electrons_eV": 80.02, "VASP_eV": {"La_s and Lu_3 at 400 eV": 89.5, "La and Lu at 400 eV": 60.4, "La_GW and Lu at 900 eV": 75.01}, "error_in_%": {"La_s and Lu_3 at 400 eV": 11.8, "La and Lu at 400 eV": -24.5, "La_GW and Lu at 900 eV": -6.3}}, {"distance_Å": 1.4, "all_electrons_eV": 52.76, "VASP_eV": {"La_s and Lu_3 at 400 eV": 64.34, "La and Lu at 400 eV": 49.47, "La_GW and Lu at 900 eV": 52.69}, "error_in_%": {"La_s and Lu_3 at 400 eV": 21.9, "La and Lu at 400 eV": -6.2, "La_GW and Lu at 900 eV": -0.1}}, {"distance_Å": 1.5, "all_electrons_eV": 34.88, "VASP_eV": {"La_s and Lu_3 at 400 eV": 45.66, "La and Lu at 400 eV": 36.45, "La_GW and Lu at 900 eV": 36.52}, "error_in_%": {"La_s and Lu_3 at 400 eV": 30.9, "La and Lu at 400 eV": 4.5, "La_GW and Lu at 900 eV": 4.7}}, {"distance_Å": 1.6, "all_electrons_eV": 22.96, "VASP_eV": {"La_s and Lu_3 at 400 eV": 31.7, "La and Lu at 400 eV": 25.09, "La_GW and Lu at 900 eV": 24.66}, "error_in_%": {"La_s and Lu_3 at 400 eV": 38.1, "La and Lu at 400 eV": 9.3, "La_GW and Lu at 900 eV": 7.4}}, {"distance_Å": 1.8, "all_electrons_eV": 9.369, "VASP_eV": {"La_s and Lu_3 at 400 eV": 13.56, "La and Lu at 400 eV": 10.36, "La_GW and Lu at 900 eV": 10.15}, "error_in_%": {"La_s and Lu_3 at 400 eV": 44.7, "La and Lu at 400 eV": 10.6, "La_GW and Lu at 900 eV": 8.3}}, {"distance_Å": 2.0, "all_electrons_eV": 3.055, "VASP_eV": {"La_s and Lu_3 at 400 eV": 4.422, "La and Lu at 400 eV": 3.379, "La_GW and Lu at 900 eV": 3.338}, "error_in_%": {"La_s and Lu_3 at 400 eV": 44.8, "La and Lu at 400 eV": 10.6, "La_GW and Lu at 900 eV": 9.3}}, {"distance_Å": 2.2, "all_electrons_eV": 0.226, "VASP_eV": {"La_s and Lu_3 at 400 eV": 0.528, "La and Lu at 400 eV": 0.356, "La_GW and Lu at 900 eV": 0.347}}, {"distance_Å": 2.4, "all_electrons_eV": -0.99, "VASP_eV": {"La_s and Lu_3 at 400 eV": -0.936, "La and Lu at 400 eV": -0.922, "La_GW and Lu at 900 eV": -0.925}}]}, "notes_on_the_results": {"doubts": ["At 1.6, 1.8 Å MP2 is over 1.5 eV and over 10% from CCSD(T), so its second order isn't enough there."]}, "run_times": ["a free atom's levels in PySCF, in r²SCAN and then Hartree–Fock, to choose its frozen core, 2 runs (1 atoms): 18 to 38 s each on 16 vCPUs (AMD EPYC).", "all-electron runs of a free atom in PySCF: a search of its configurations in r²SCAN, and then LDA, PBE0, ωB97M-V, Hartree–Fock, MP2 and CCSD(T), 2 runs (1 atoms): 193 to 1,109 s each on 16 vCPUs (AMD EPYC, Intel Xeon).", "all-electron runs of the pair at each distance in PySCF: a search of its configurations in r²SCAN, and then LDA, PBE0, ωB97M-V, Hartree–Fock, MP2 and CCSD(T) (2 atoms): 22,842 s on 32 vCPUs (AMD EPYC).", "a search of the pair's configurations, in all-electron Hartree–Fock in PySCF (2 atoms): 13,575 s on 32 vCPUs (AMD EPYC).", "all-electron runs of a free atom in PySCF, from each high-spin filling of its s and d orbitals: r²SCAN, LDA, PBE0, ωB97M-V, Hartree–Fock, MP2 and CCSD(T), 2 runs (1 atoms): 280 to 570 s each on 16 vCPUs (AMD EPYC).", "all-electron r²SCAN single points without spin in PySCF, of the pair and its atoms (2 atoms): 470 s on 16 vCPUs (AMD EPYC)."]}